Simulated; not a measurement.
{"formula": "Ni2ZrAl", "space_group": "Fm-3m", "property": "relaxed structure and ground state", "method": {"name": "vdW-DF2", "program": "VASP 6.6.1", "in_general": "The crystal is relaxed with density functional theory in VASP, a plane-wave PAW code, using vdW-DF2, a nonlocal van der Waals functional, with spin. DFT starts from a learned potential's guess (PET-MAD or PET-OMat) where that lies near the starting structure, and from the starting structure too where the guess goes far. A few collinear magnetic orders are tried wherever a moment survives, and the relaxation keeps the starting symmetry unless such an order lowers it. All this is at 0 K, for perfectly ordered crystals, without zero-point energy, spin–orbit coupling or a Hubbard U. VASP gives the energies, forces and stresses, and our own optimiser moves the atoms and the cell, with the stress corrected for the finite cutoff."}, "values": {"volume_Å3_per_atom": 15.22, "density_g_per_cm3": 6.43, "formation_energy_eV_per_atom": -0.621, "band_gap_eV": 0.0, "magnetic_order": "none"}, "structure": {"cell": {"a": 6.244}, "sites": [["Ni", "8c", 0.25, 0.25, 0.25], ["Zr", "4a", 0, 0, 0], ["Al", "4b", 0.5, 0.5, 0.5]], "relaxed_in": "vdW-DF2", "starting_structure": "a calculated one from the Materials Project", "before_relaxation": {"space_group": "Fm-3m", "cell": {"a": 6.08}, "sites": [["Ni", "8c", 0.25, 0.25, 0.25], ["Zr", "4a", 0, 0, 0], ["Al", "4b", 0.5, 0.5, 0.5]]}}, "notes_on_the_results": {"notes": ["Relaxed Ni₂ZrAl: space group Fm-3m, 4 atoms in the primitive cell, 15.22 Å³ per atom, 6.43 g/cm³", "Neighbours: Ni has 4 Al at 2.70 Å, 4 Zr at 2.70 Å and 6 Ni at 3.12 Å. Zr has 8 Ni at 2.70 Å and 6 Al at 3.12 Å. Al has 8 Ni at 2.70 Å and 6 Zr at 3.12 Å.", "Formation energy: −0.621 eV per atom, from ferromagnetic fcc Ni (space group Fm-3m), hcp Zr (space group P6_3/mmc) and fcc Al (space group Fm-3m).", "Magnetism: no moments. No lower state came from starting with parallel or opposed spins.", "Band gap (vdW-DF2): none, so it is a metal. The density of states at the Fermi level, averaged over about 0.1 eV, is 0.87 per eV per atom."]}, "run_times": {"this_calculation": ["VASP, vdW-DF2 single point, 17 runs (light settings): from 16 s (4 atoms, 432 k-points) to 2.3 min (8 atoms, 256 k-points, spin-polarised) on 16 vCPUs, summing to 19 min.", "The learned potential PET-OMat, finite-difference Hessian to precondition DFT's relaxation, 2 runs (4 atoms): 7 to 9 s each on 4 vCPUs (Intel Xeon).", "VASP, vdW-DF2 relaxation, 2 runs (4 atoms, 3 steps): 85 s (7×7×7 k-mesh) and 2.9 min (12×12×12 k-mesh) on 16 vCPUs (AMD EPYC).", "VASP, vdW-DF2 single point with band energies (4 atoms, 9×9×9 k-mesh, bands at 72 k-points): 58 s on 16 vCPUs (Intel Xeon).", "Together these used 6.5 vCPU-hours."]}}